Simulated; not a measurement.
{"material": "Fm-3m Co₂MnSi(111) on P6₃/mcm Sc₅Si₃(0001)", "family": "joints between two conductors", "design": {"substrate": "Sc5Si3", "film": "Co2MnSi", "fit": 1}, "method": "One abrupt interface between two stoichiometric slabs in vacuum, at 0 K, with the film strained to the substrate. Indices are on the axes of each space group's standard setting. Each crystal was relaxed beforehand in r²SCAN+rVV10 in VASP. The learned potential PET-MAD ranked its faces and endings, and with D3 chose the arrangement, and but for magnetic metals and some other magnets set the film's thinning and inner displacements and each slab's far face, which DFT holds as they are. r²SCAN+rVV10 in our DFT code (PAW, 480 eV, dipole correction) relaxed up to 6 Å on each side of the interface, and the same atoms of each slab alone, for up to three pairs of endings. The values are those of the pair with the highest work of separation less the cost of its two cuts, which is the potential's less what the bare slabs gain in DFT.", "check_against_measurements": {"summary": "The works were compared with published values for 30 pairs. The 6 pairs of solid elements, whose values rest on estimated surface energies, were 0.27 J/m² off (root mean square), but the 24 of a metal on a carbide, nitride or boride, mostly measured as liquid drops and then raised by 28% (the median by which the solid metals' calculated surface energies exceed their liquids' measured surface tensions), were 1.3 J/m² too high on average, and their differences hardly beat predicting none (1.15 against 1.26 J/m²). The work functions of 41 faces, nearly all of elements, were 0.31 eV off, and 0.11 eV too low on average. Works between other compounds, and the distance, are unchecked. About a fifth of the library was added after this comparison: most of its magnets, ordered alloys and semimetals, every crystal of over 24 atoms, and those with Pr, Nd or a noble gas.", "properties": {"work of separation": {"bar": "missed, with an error in a change of 1.18 J/m², against a bar of 0.45 and 1.44 for predicting no change", "least_change_taken_as_resolved": "1.45 J/m²"}, "contact potential": {"bar": "missed, with an error in a change of 0.41 eV, against a bar of 0.30 and 0.82 for predicting no change", "least_change_taken_as_resolved": "0.45 eV"}}}, "warnings": ["Nothing tests how far the two crystals would react in time, or whether this interface could be grown. Other faces, endings or oxygen contents can give very different values."], "substrate": {"formula": "Sc5Si3", "space_group": "P6_3/mcm", "lattice_lengths_A": [7.882, 7.882, 5.826], "face": "(0001)", "cells_in_the_ending": 1, "outer_planes_before_relaxing": "Sc₃Si₃, Sc₂ at 1.5 Å, Sc₃Si₃ at 2.9 Å", "on_the_relaxed_bare_face": "each element's outermost atom lies at a depth of 0.0 Å for Si and 0.0 Å for Sc", "bare_work_function_eV": 4.22}, "film": {"formula": "Co2MnSi", "space_group": "Fm-3m", "lattice_lengths_A": [5.573, 5.573, 5.573], "face": "(111)", "cells_in_the_ending": 1, "outer_planes_before_relaxing": "Co, Mn at 0.8 Å, Co at 1.6 Å, Si at 2.4 Å", "on_the_relaxed_bare_face": "each element's outermost atom lies at a depth of 0.0 Å for Co, 0.8 Å for Mn and 2.3 Å for Si", "note": "The lattice lengths are the unstrained crystal's, and the bare levels the strained film's.", "bare_work_function_eV": 3.93}, "fit": "4 cells of Co₂MnSi(111) on 1 of Sc₅Si₃(0001), with [1-10] along [11-20], in 53.8 Å² and 96 atoms; the film is strained by +0.0% and +0.0% in the plane and +0.0% along its normal", "values": {"work_of_separation_J_per_m2": 3.96, "shortest_distance_across_A": 2.21, "contact_potential_eV": -0.29}, "standard_errors": {"work_of_separation_J_per_m2": 0.54, "contact_potential_eV": 0.11, "shortest_distance_across_A": 0.08}, "definitions": {"work_of_separation_J_per_m2": "The energy to part the interface into two relaxed slabs, with the film still strained.", "shortest_distance_across_A": "The shortest distance between an atom of the substrate and one of the film.", "contact_potential_eV": "The film's work function less the substrate's, on the bare faces that join.", "standard_errors": "Rough allowances for tied endings, a field in a slab, charge in r²SCAN's bands or a semimetal's gap on the k-mesh. They aren't statistical, and leave out the method's own error."}, "search": ["the learned potential PET-MAD, with D3's dispersion, relaxed 96 placings of 9 pairs of endings, and has a work of separation of 4.14 J/m² for this one", "Sc₅Si₃ ends, before relaxing and in one cell of its face, in Sc₃Si₃, Sc₂ at 1.5 Å, Sc₃Si₃ at 2.9 Å", "Co₂MnSi ends, before relaxing and in one cell of its face, in Co, Mn at 0.8 Å, Co at 1.6 Å, Si at 2.4 Å", "the potential has no spin, and was given Ni in place of Co", "in the search, ferromagnetic Co₂MnSi kept its bulk's structure throughout"], "other_endings": ["in the same DFT with Sc₅Si₃ ending in Sc₂, Sc₃Si₃ at 1.5 Å, Sc₂ at 2.9 Å, which ranks 0.70 J/m² behind: contact potential +1.45 eV and work of separation 3.25 J/m², with a bare work function of 2.47 eV for Sc₅Si₃ and Mn–Sc nearest across (its joined cell's furthest atom, of Sc, moved 0.32 Å)", "in the same DFT with Co₂MnSi ending in Mn, Co at 0.8 Å, Si at 1.6 Å, Co at 2.4 Å, which ranks 1.00 J/m² behind: contact potential −0.08 eV and work of separation 2.87 J/m², with a bare work function of 4.14 eV for Co₂MnSi and Mn–Si nearest across (its joined cell's furthest atom, of Si, moved 0.84 Å; less sure, for an unsettled relaxation)", "another pair of endings ties with the first, in this ranking or in the potential's alone, so its values could have come first"], "bonding": "shortest distance across 2.21 Å (Co–Si, the film's atom first); contacts within 1.17 times their covalent radii and 0.7 Å of both atoms' shortest: Co–Si 13.0 per nm² at 2.21–2.42 Å, Co–Sc 16.7 per nm² at 2.37–2.91 Å, Mn–Si 7.4 per nm² at 2.40–2.76 Å, Mn–Sc 11.2 per nm² at 2.73–3.15 Å", "structure": {"cell_A": [[7.882, 0.0, 0.0], [-3.941, 6.826, 0.0], [0.0, 0.0, 38.4]], "symbols": "Sc Sc Sc Sc Sc Si Si Si Sc Sc Sc Sc Sc Si Si Si Sc Sc Sc Sc Sc Si Si Si Sc Sc Sc Sc Sc Si Si Si Si Co Mn Co Si Co Mn Co Si Co Mn Co Si Co Mn Co Si Co Mn Co Si Co Mn Co Si Co Mn Co Si Co Mn Co Si Co Mn Co Si Co Mn Co Si Co Mn Co Si Co Mn Co Si Co Mn Co Si Co Mn Co Si Co Mn Co Si Co Mn Co", "substrate_atoms": 32, "positions_from_the_learned_potential_A": [[0.01, 4.56, 7.46], [3.94, 2.28, 7.46], [-0.96, 1.67, 9.07], [-2.01, 6.83, 9.06], [2.98, 5.15, 9.07], [-2.36, 4.09, 8.8], [4.73, 0.0, 8.8], [1.58, 2.74, 8.8], [3.94, 2.28, 10.33], [0.0, 4.55, 10.33], [-2.98, 5.16, 11.83], [5.96, 0.0, 11.83], [0.97, 1.67, 11.83], [-1.54, 2.68, 11.78], [3.09, 0.0, 11.78], [2.4, 4.15, 11.78], [-0.05, 4.55, 13.34], [4.0, 2.32, 13.22], [-0.92, 1.62, 14.45], [1.84, 0.02, 14.55], [2.87, 5.08, 14.8], [5.45, 4.14, 14.84], [4.76, 0.02, 14.59], [1.63, 2.63, 14.44], [3.98, 2.04, 16.24], [-0.3, 5.35, 16.67], [4.72, 4.56, 17.68], [6.68, 0.41, 17.51], [1.07, 2.25, 17.08], [-1.43, 2.9, 16.69], [2.89, 0.66, 18.26], [2.04, 4.7, 17.62], [0.93, 6.49, 30.94], [6.84, 0.8, 30.14], [4.87, 1.94, 29.33], [0.93, 6.49, 28.53], [6.84, 0.8, 27.72], [4.87, 1.94, 26.92], [0.93, 6.49, 26.11], [6.84, 0.8, 25.31], [4.87, 1.94, 24.51], [0.93, 6.49, 23.7], [6.84, 0.8, 22.9], [4.87, 1.94, 22.09], [0.93, 6.49, 21.29], [6.84, 0.8, 20.48], [4.87, 1.94, 19.68], [0.93, 6.49, 18.88], [-3.01, 6.49, 30.94], [2.9, 0.8, 30.14], [0.93, 1.94, 29.33], [-3.01, 6.49, 28.53], [2.9, 0.8, 27.72], [0.93, 1.94, 26.92], [-3.01, 6.49, 26.11], [2.9, 0.8, 25.31], [0.93, 1.94, 24.51], [-3.01, 6.49, 23.7], [2.9, 0.8, 22.9], [0.93, 1.94, 22.09], [-3.01, 6.49, 21.29], [2.9, 0.8, 20.48], [0.93, 1.94, 19.68], [-3.01, 6.49, 18.88], [2.9, 3.08, 30.94], [4.87, 4.21, 30.14], [2.9, 5.35, 29.33], [2.9, 3.08, 28.53], [4.87, 4.21, 27.72], [2.9, 5.35, 26.92], [2.9, 3.08, 26.11], [4.87, 4.21, 25.31], [2.9, 5.35, 24.51], [2.9, 3.08, 23.7], [4.87, 4.21, 22.9], [2.9, 5.35, 22.09], [2.9, 3.08, 21.29], [4.87, 4.21, 20.48], [2.9, 5.35, 19.68], [2.9, 3.08, 18.88], [-1.04, 3.08, 30.94], [0.93, 4.21, 30.14], [-1.04, 5.35, 29.33], [-1.04, 3.08, 28.53], [0.93, 4.21, 27.72], [-1.04, 5.35, 26.92], [-1.04, 3.08, 26.11], [0.93, 4.21, 25.31], [-1.04, 5.35, 24.51], [-1.04, 3.08, 23.7], [0.93, 4.21, 22.9], [-1.04, 5.35, 22.09], [-1.04, 3.08, 21.29], [0.93, 4.21, 20.48], [-1.04, 5.35, 19.68], [-1.04, 3.08, 18.88]], "relaxed_positions_A": [[0.01, 4.56, 7.46], [3.94, 2.28, 7.46], [-0.96, 1.67, 9.07], [-2.01, 6.83, 9.06], [2.98, 5.15, 9.07], [-2.36, 4.09, 8.8], [4.73, 0.0, 8.8], [1.58, 2.74, 8.8], [3.94, 2.28, 10.33], [0.0, 4.55, 10.33], [-2.98, 5.16, 11.83], [5.96, 0.0, 11.83], [0.97, 1.67, 11.83], [-1.54, 2.68, 11.78], [3.09, 0.0, 11.78], [2.4, 4.15, 11.78], [-0.07, 4.55, 13.34], [4.0, 2.35, 13.24], [-0.94, 1.63, 14.46], [1.85, 0.02, 14.54], [2.82, 5.07, 14.87], [5.44, 4.14, 14.93], [4.74, 0.03, 14.58], [1.62, 2.62, 14.45], [4.01, 2.01, 16.33], [-0.31, 5.43, 16.7], [4.68, 4.58, 17.81], [6.68, 0.42, 17.68], [1.1, 2.18, 17.07], [-1.39, 2.92, 16.74], [2.89, 0.68, 18.39], [1.96, 4.64, 17.73], [0.91, 6.46, 31.03], [6.82, 0.77, 30.23], [4.85, 1.91, 29.42], [0.91, 6.46, 28.62], [6.82, 0.77, 27.82], [4.85, 1.91, 27.01], [0.91, 6.46, 26.21], [6.82, 0.77, 25.4], [4.85, 1.91, 24.6], [0.91, 6.46, 23.79], [6.82, 0.78, 22.98], [4.85, 1.91, 22.16], [0.92, 6.46, 21.4], [6.81, 0.77, 20.57], [4.88, 1.91, 19.64], [0.86, 6.37, 19.0], [-3.03, 6.46, 31.03], [2.88, 0.77, 30.23], [0.91, 1.91, 29.42], [-3.03, 6.46, 28.62], [2.88, 0.77, 27.82], [0.91, 1.91, 27.01], [-3.03, 6.46, 26.21], [2.88, 0.77, 25.4], [0.91, 1.91, 24.6], [-3.03, 6.46, 23.8], [2.89, 0.78, 23.01], [0.91, 1.92, 22.2], [-3.03, 6.46, 21.42], [2.9, 0.78, 20.65], [0.87, 1.95, 19.78], [-3.01, 6.56, 19.09], [2.88, 3.05, 31.03], [4.85, 4.19, 30.23], [2.88, 5.32, 29.42], [2.88, 3.05, 28.62], [4.85, 4.19, 27.82], [2.88, 5.32, 27.01], [2.88, 3.05, 26.21], [4.85, 4.19, 25.4], [2.88, 5.32, 24.6], [2.88, 3.05, 23.79], [4.86, 4.18, 22.99], [2.89, 5.32, 22.2], [2.88, 3.05, 21.37], [4.85, 4.18, 20.56], [2.89, 5.33, 19.83], [2.86, 2.98, 18.96], [-1.06, 3.05, 31.03], [0.91, 4.19, 30.23], [-1.06, 5.32, 29.42], [-1.06, 3.05, 28.62], [0.91, 4.19, 27.82], [-1.06, 5.32, 27.01], [-1.06, 3.05, 26.21], [0.91, 4.19, 25.4], [-1.06, 5.32, 24.6], [-1.06, 3.05, 23.78], [0.91, 4.19, 22.98], [-1.06, 5.32, 22.18], [-1.06, 3.05, 21.35], [0.91, 4.2, 20.58], [-1.08, 5.3, 19.75], [-1.06, 3.06, 18.92]], "largest_force_eV_per_A": 0.064}, "run_times": ["structure search with the learned potential PET-MAD and D3 (96 atoms): 305 s on 16 vCPUs (AMD EPYC).", "r²SCAN+rVV10 relaxation of a slab in our DFT code, 12 runs (32 to 96 atoms): 137 to 5,028 s each on 16 vCPUs (Intel Xeon).", "r²SCAN+rVV10 single point of a slab in our DFT code, 3 runs (96 atoms): 619 to 920 s each on 60 vCPUs (Intel Xeon).", "r²SCAN+rVV10 single point of a slab in our DFT code, 4 runs (32 to 64 atoms): 67 to 439 s each on 16 vCPUs (Intel Xeon)."]}